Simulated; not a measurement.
{"formula": "Pb4ZrTi3O12", "space_group": "I4mm", "property": "core-level binding energy in X-ray photoemission", "of": {"line": "Pb 4f7/2"}, "method": {"name": "HSE06 without the valence electrons' spin–orbit coupling, with a core electron taken out of one atom in a supercell of 80 atoms, and the valence electrons relaxed (ΔSCF)", "program": "dft", "known_error": "In our tests without moments, this calculation in HSE06 put 15 measured lines of elements past Ti too low by 0.4 to 2.8 eV, so only differences between one element's crystals should be set against measurements."}, "notes": ["The hole leaves the supercell charged. The DFT code adds 0.34 eV for its periodic images, with the electrons' permittivity of 5.7 to 6.0 that it gives in r²SCAN.", "Counted from the valence band's top, an energy tells as much of that top as of the atom's charge, and a spectrum that is counted from the Fermi level would lie higher.", "The energies are the calculation's own, with no measured line to set their scale. In the supercell, the DFT code's search for a lower state of the electrons was off. Satellites, vibrations and surfaces are left out.", "The remaining notes are on the crystal's structure and ground state.", "The gap in r²SCAN is typically 20 to 30% too narrow, by our tests."], "values": {"binding_energy_from_the_valence_band_top_eV": 135.06, "counted_from": "the valence band's top"}, "structure": {"cell": {"a": 7.869, "c": 8.669}, "sites": [["Pb", "8c", 0.241, 0.241, 0], ["Zr", "2a", 0, 0, 0.2853], ["Ti", "2a", 0, 0, 0.7703], ["Ti", "4b", 0, 0.5, 0.2744], ["O", "2a", 0, 0, 0.0594], ["O", "2a", 0, 0, 0.5675], ["O", "4b", 0, 0.5, 0.0734], ["O", "8d", 0.2482, 0, 0.8185], ["O", "8d", 0.2601, 0, 0.3261]], "relaxed_in": "r²SCAN", "starting_structure": "an ordered model of a disordered alloy, made by putting other elements into a structure from the Materials Project or the Crystallography Open Database and relaxing it with the learned potential PET-OMat"}, "ground_state": {"method": "r²SCAN", "program": "dft", "energy_above_hull_meV_per_atom": 17, "magnetic_order": "none"}, "notes_on_the_results": {"notes": ["The same calculation in plain r²SCAN gives 136.62 eV. Part of that difference is the core's own, and alike in all of the element's crystals."]}, "run_times": {"this_property": ["HSE06 single point (20 atoms, 36 k-points): 37 s on 16 vCPUs (AMD EPYC).", "r²SCAN DFPT permittivity and Born charges with their ground state (20 atoms, 4×4×4 k-mesh, further k-points of its own for the field's response): 15 s on 16 vCPUs (AMD EPYC).", "pydefect, image-charge correction: 1 s on 4 vCPUs (Intel Xeon).", "HSE06 ΔSCF core-level binding energy from a ground state and a spin-polarised core-hole run (80 atoms, 9 k-points): 47 min on 32 vCPUs (AMD EPYC).", "r²SCAN single point (20 atoms, 36 k-points): 14 s on 4 vCPUs (AMD EPYC).", "r²SCAN ΔSCF core-level binding energy from a ground state and a spin-polarised core-hole run (80 atoms, 9 k-points): 1.7 min on 16 vCPUs (AMD EPYC).", "Together these used 26 vCPU-hours."]}}